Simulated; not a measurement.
{"formula": "V2Au", "space_group": "C2/m", "property": "magnetocrystalline anisotropy and orbital moments", "method": {"name": "r²SCAN with spin–orbit coupling, in the projected form, by second variation, summed by tetrahedra", "program": "dft", "known_error": "On 20 ferromagnetic metals in our tests, given their measured structures and orders, it had the measured easy direction for 16 and the anisotropy constant within a factor of two for 10, but another order can reverse its sign. r²SCAN has no unique form for spins that can tilt. On 60 random magnets with small cells, in the DFT code but with smearing, older PAW data and coarser k-meshes, the spin–orbit part in its multicollinear form, which we trust less, differed from the projected form's by a median of 21%, and had the other sign for 6. In the projected form, second variation came within 10% of self-consistent runs for 56 of the 58 of those that had both."}, "notes": ["With so heavy an element, second variation can be a third off a self-consistent result.", "The anisotropy is for 0 K, and includes the dipolar energy. We haven't tested the orbital moments against measurements.", "The remaining notes are on the crystal's structure and ground state.", "r²SCAN can give a metal moments that are too large, or that the real one lacks, and can choose the wrong order."], "caution": "The crystal's structure or ground state is in some doubt; see the notes after the results.", "structure": {"cell": {"a": 9.336, "b": 3.226, "c": 6.228, "beta": 108.3}, "sites": [["V", "4i", 0.0116, 0, 0.225], ["V", "4i", 0.3384, 0, 0.9353], ["Au", "4i", 0.3378, 0, 0.3985]], "relaxed_in": "r²SCAN", "starting_structure": "a calculated one from the Alexandria database"}, "values": {"anisotropy_constant_MJ_per_m3": 1.39, "anisotropy_energy_meV_per_magnetic_atom": 0.39, "easy_axis": "[1 −0.09 0.57]", "hard_axis": "[0.01 1 0.07]", "direction_is_clear_of_the_k_point_error": true, "orbital_moments_μB": {"spins along [1 −0.09 0.57]": {"V1": -0.002, "V2": -0.001, "Au": 0.004}, "spins along [−0.05 −0.24 1]": {"V1": -0.019, "V2": -0.004, "Au": 0.006}}}, "ground_state": {"method": "r²SCAN", "program": "dft", "energy_above_hull_meV_per_atom": 71, "magnetic_order": "antiferromagnetic"}, "notes_on_the_results": {"notes": ["In the calculated order, spins are opposed in all of the V1–V1 pairs at 2.74 Å and in all at 3.23 Å. An element's sites are numbered as they come in the structure. The real crystal's pattern can be another.", "Spin–orbit coupling is added to the collinear state by second variation. In r²SCAN the spin moments within atomic spheres are V1 ±1.36, V2 ±0.17 μB.", "The easiest direction is [1 −0.09 0.57]. Spins along [−0.05 −0.24 1] cost 0.386 meV per magnetic atom more, and along [0.01 1 0.07], the hardest, 0.445. The barrier between the first two is K = 1.39 MJ/m³, to within about 0.16 from the k-points and how they are summed. The order has less symmetry than the crystal, and this is for the domain whose spins are reversed by the shortest step along [110] and kept by that along [1 −1 0].", "In meV per magnetic atom, the energy along [−0.05 −0.24 1] less that along [1 −0.09 0.57] is made of +0.292 from spin–orbit coupling in second variation with smearing, +0.091 from removing the smearing and +0.003 from the dipolar fields between the atoms (without a sample's shape). Half the change in each element's spin–orbit energy is V −0.037, Au +0.298. That splits what two elements cause together equally between them, and would add up to the first part if second order were exact.", "Orbital moments are means over a site's atoms, projected on orthogonalised (Löwdin) atomic orbitals, in second variation, and positive where parallel to the atom's spin.", "The dipolar part is summed over the spin density of the run without spin–orbit coupling. It leaves out each atom's field on itself, taking an atom to be all the points that lie nearest to it. With touching spheres as the atoms, it would be +0.004 meV per magnetic atom, in place of +0.003.", "In its projected form, r²SCAN sees the spin density only along the direction that is being tested, so a tilt of the spins away from that direction has no exchange field.", "The finest k-mesh has 7,776 points. The directions' energies are summed on it by tetrahedra, which have no smearing but converge more slowly with the k-mesh. The density, the spin and orbital moments and the elements' shares have a Gaussian smearing of 0.1 eV. The PAW data and the cutoff, of 462 eV, are the defaults of the DFT code.", "The remaining notes are on the crystal's structure and ground state.", "In its magnetic order, a distortion strains the crystal by up to 0.4%, which is averaged out in the structure that is given."]}, "run_times": {"this_property": ["r²SCAN single point (12 atoms, 288 k-points, spin-polarised): 50 s on 16 vCPUs (Intel Xeon).", "NumPy and SciPy, dipolar sum over the spin density: 6 s on 16 vCPUs (Intel Xeon).", "r²SCAN single point with force-theorem magnetic anisotropy, continued from the converged state, 2 runs (12 atoms, 288 k-points, spin-polarised): 9.8 min (2,304-point k-mesh for the non-self-consistent bands) and 30 min (7,776-point k-mesh for the non-self-consistent bands) on 16 vCPUs (Intel Xeon).", "Together these used 11 vCPU-hours."]}}